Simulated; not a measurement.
{"formula": "Zr2FeGa3", "space_group": "P6_3/mmc", "property": "electric field gradients and quadrupole couplings", "method": {"name": "r²SCAN", "program": "dft", "known_error": "In our tests on 74 crystals, none a known magnet or with a U, 83 quadrupole couplings lay typically 10% from the measured ones, but small ones can be far off, and in four salts with nearly degenerate d orbitals Fe's Mössbauer splittings were mostly 1.6 to 3 times too large."}, "notes": ["The gradients are for atoms at rest. Vzz is the tensor's principal value of largest size. A coupling is the size of eQVzz/h, for the isotope's tabulated quadrupole moment Q (Stone, IAEA, INDC(NDS)-0833, 2021).", "The gradients are those of the magnetic state, whose order, uneven filling of the orbitals or slight distortion can give a site a gradient or an asymmetry that the structure's symmetry forbids. Where it makes a site's atoms differ, the largest is given. An NQR line leaves out the hyperfine field of that order, which would split it.", "The remaining notes are on the crystal's structure and ground state.", "r²SCAN puts the magnetic metals Cr, Fe and Co too low in energy beside many of their compounds, so one that has been made can seem unstable, most of all where that element is among its competing phases.", "r²SCAN can give a metal moments that are too large, or that the real one lacks, and can choose the wrong order."], "caution": "Some of these results are doubtful; see the notes after them.", "structure": {"cell": {"a": 5.222, "c": 8.373}, "sites": [["Zr", "4f", "1/3", "2/3", 0.0595], ["Fe", "2a", 0, 0, 0], ["Ga", "6h", 0.8318, 0.6636, 0.25]], "relaxed_in": "r²SCAN", "starting_structure": "a calculated one from the Alexandria database"}, "values": {"sites": {"Zr": {"Vzz_1e21_V_per_m2": -0.48, "asymmetry": 0.06, "isotope": "91Zr", "quadrupole_coupling_size_MHz": 2.03, "highest_NQR_line_MHz": 0.607}, "Fe": {"Vzz_1e21_V_per_m2": 2.44, "asymmetry": 0.92}, "Ga": {"Vzz_1e21_V_per_m2": -7.57, "asymmetry": 0.48, "Vzz_axis": "along c", "isotope": "69Ga", "quadrupole_coupling_size_MHz": 31.3, "highest_NQR_line_MHz": 16.2}}}, "ground_state": {"method": "r²SCAN", "program": "dft", "energy_above_hull_meV_per_atom": 57, "magnetic_order": "antiferromagnetic"}, "notes_on_the_results": {"notes": ["By Löwdin's projections, Ga's p orbital along the axis of Vzz holds 1.01 electrons, and the two across it 0.76 each on average. These counts move charge from anions to cations, so they compare only between sites with like neighbours, and to about 0.03 electron. In our tests such counts followed large changes of a gradient, but not always those of about 10%.", "At Zr and Fe, a coarser mesh of k-points may change the gradient by up to a quarter, or by 0.04 × 10²¹ V/m² where it is small.", "Where the asymmetry is near 1, Vzz's sign and axis say little.", "The remaining notes are on the crystal's structure and ground state.", "A non-collinear magnetic order, of which none was calculated, is likely to be lower.", "In its magnetic order, a distortion strains the crystal by up to 0.3%, which is averaged out in the structure that is given."]}, "run_times": {"this_property": ["r²SCAN single point with electric field gradients, 2 runs (24 atoms, spin-polarised): 98 s (504 k-points) and 2.3 min (224 k-points) on 16 vCPUs.", "r²SCAN single point (24 atoms, 224 k-points, spin-polarised): 1.7 min on 16 vCPUs (AMD EPYC).", "Together these used 90 vCPU-minutes."]}}